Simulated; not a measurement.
{"formula": "Ca2RhP", "space_group": "Amm2", "property": "band gap", "method": {"name": "HSE06, without phonons or spin–orbit coupling", "program": "dft", "known_error": "In our tests HSE06 closed several narrow gaps, of up to 0.3 eV, and an optical one of 0.75 eV. A zero can also be false where the real crystal has a lower symmetry."}, "values": {"band_gap_eV": 0.0}, "structure": {"cell": {"a": 4.39, "b": 4.425, "c": 9.4}, "sites": [["Ca", "2a", 0, 0, 0], ["Ca", "2b", 0.5, 0, 0.2957], ["Rh", "2a", 0, 0, 0.6881], ["P", "2b", 0.5, 0, 0.6079]], "relaxed_in": "r²SCAN", "starting_structure": "a calculated one from the Alexandria database"}, "ground_state": {"method": "r²SCAN", "program": "dft", "energy_above_hull_meV_per_atom": 69, "band_gap_eV": 0.0, "magnetic_order": "none"}, "notes_on_the_results": {"notes": ["The valence and conduction bands overlap, by at least 0.56 eV."]}, "run_times": {"this_property": ["HSE06 single point with band energies (4 atoms, 162 k-points, bands at 11 k-points): 15 s on 16 vCPUs (AMD EPYC)."]}}